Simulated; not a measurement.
{"formula": "Na4CdU3N8", "space_group": "R-3m", "property": "point defect", "of": {"defect": "Nb on U's site"}, "method": {"name": "r²SCAN supercell at one k-point, searched from several starting structures in PBEsol, relaxed in VASP, given its energies by single points in our DFT code, corrected for its size, and set against HSE06's band edges", "program": "VASP 6.6.1 for the supercells' structures, with our DFT code for their energies, our DFT code for the band edges and the permittivity, and pydefect 0.10.1 for the correction", "known_error": "Twenty-four acceptors' levels were 0.26 eV from measured ones on average, and mostly too deep; formation energies were 0.5 eV off for Schottky and Frenkel pairs, nearly all in halides, and a like calculation of neutral oxygen vacancies was 0.8 eV off. All those tests but the oxygen vacancies' had VASP's energies for the supercells, and not our DFT code's. The cells weren't relaxed again in our DFT code, which would usually change the energies only slightly."}, "notes": ["Charges from +3 to −1 were calculated, in a supercell of 64 atoms whose images lie 9.7 Å apart. There, at one mean-value k-point, away from Γ, VASP relaxed 17 defect structures with PBEsol, and then, with r²SCAN, the best at each charge that the defect held. A relaxation stops, often at its first step in the second functional, once it is predicted to gain under 4 meV more in the first or 8 meV in the second, and that gain is counted. One that runs out of steps may have up to 50 meV left. The size correction (after Kumagai and Oba) uses a static permittivity of 9 to 30 by axis.", "Each charge's spin was chosen at a k-point that splits degenerate levels, and in PBEsol unless another came close there, so a higher one may be the true one. Only the nearest neighbours are listed, so longer bonds may be left out.", "The remaining notes are on the crystal's structure and ground state.", "One of its competing phases is an azide, and r²SCAN makes azides too stable beside N₂. So an azide can seem stable though the real one would release energy by giving off N₂.", "In our tests against measurement, r²SCAN bound U₂N₃ too strongly, by 0.12 to 0.15 eV per atom, though it had UN's formation energy right.", "With spin–orbit coupling a gap in r²SCAN is usually too narrow, so it needn't be nearer the real one than the gap without."], "caution": "Some of these results are doubtful; see the notes after them.", "values": {"host_band_gap_eV": 2.27, "stable_charges": null, "transition_levels": [{"charges": "+3/-1", "above_valence_band_eV": null, "below_conduction_band_eV": null}], "formation_energy_with_fermi_level_at_valence_band_top_eV": {"+3": null, "+2": null, "+1": null, "-1": 1.94}, "formation_energy_with_fermi_level_in_mid_gap_eV": null, "growth_for_these_energies": {"chemical_potentials_from_elements_at_0_K_eV": {"Nb": -3.54, "U": -4.65}, "in_equilibrium_with": ["the phases into which the crystal would decompose, in its place", "solid NaCd₂ (structure by analogy)", "solid Na₂Cd₁₁ from the Materials Project", "solid NaN₃ from the Materials Project", "solid NaUN₂ from Alexandria", "solid NaNbN₂ from our own calculations"]}}, "structure": {"cell": {"a": 6.901, "c": 16.82}, "sites": [["Na", "3a", 0, 0, 0], ["Na", "9e", 0.5, 0, 0], ["Cd", "3b", 0, 0, 0.5], ["U", "9d", 0.5, 0, 0.5], ["N", "6c", 0, 0, 0.23], ["N", "18h", 0.1482, 0.8518, 0.1037]], "relaxed_in": "r²SCAN", "starting_structure": "a calculated one from the Alexandria database"}, "ground_state": {"method": "r²SCAN", "program": "our DFT code", "energy_above_hull_meV_per_atom": 27, "magnetic_order": "none"}, "notes_on_the_results": {"notes": ["Those differ slightly, which adds to the error of any difference between the runs, and can by itself fail a check.", "Aligned by the mean electrostatic potential, HSE06's valence-band top lies 0.42 eV below r²SCAN's, and its conduction-band bottom 0.75 eV above r²SCAN's, whose gap is 1.10 eV with the supercell's settings. These values leave out spin–orbit coupling, which narrows the ground state's gap by 0.21 eV. Unless it is said below, a deep level stays put while those edges move, so its depth changes by that edge's shift.", "The formation energies and levels are from single points in our DFT code with r²SCAN, at the same k-point, on the structures that VASP relaxed: the perfect cell's and the defect's at charges of +3, +2, +1, 0 and −1. The elements' energies are our DFT code's too, as the chemical potentials are. The structures, the spins, the orbitals that decide which states count and the trapped hole's binding are VASP's. So are r²SCAN's own gap and band edges above.", "The level (+3/−1) is where those two charges cross, but the charge 0 may be stable between them, since the search for a trapped hole found only one that has at most a quarter of its orbital on any one atom, and whose depth this method can't give. The charge of +3 may not be stable at all, since the state at a charge of 0 may lie lower.", "At a charge of −1, it has 6 N at 2.14 to 2.21 Å, where U had 6 N at 2.17 to 2.26 Å. At a charge of +3, with two unpaired electrons and 69% of the atoms' spin on two N and one U, it has 5 N at 1.89 to 2.24 Å, where U had 6 N at 2.17 to 2.26 Å (of which 1 N is now 2.83 Å away), and lies 0.4 Å off the site, and one N atom has moved 2.2 Å off its site, and two N have formed a bond of 1.25 Å.", "At a charge of +1 it or the atoms near it can rearrange, but the best such structure that was found didn't come out stable: it has 5 N at 2.01 to 2.14 Å, where U had 6 N at 2.17 to 2.26 Å (of which 1 N is now 2.49 Å away), and lies 0.3 Å off the site, and 2 N atoms have moved 0.8 Å off their sites, and two N have formed a bond of 1.49 Å.", "By these energies the crystal can't form from N₂ at 1000 K and 1 bar (−1.03 eV for N), so, of the growths that its competing phases allow, the one that needs the least of that gas is taken, whether or not it is the best. These energies put the crystal 27 meV per atom above its competing phases of other formulas, which is within the functional's error, so it is taken as level with them, which narrows the chemical potentials' range or fixes them.", "Where Nb has a partly filled d or f shell, its levels are less sure, since r²SCAN misplaces such a shell. The spin isn't settled, since with no unpaired electrons the charge of +3 lies only about 0.12 eV higher than with two. Much of the conduction-band bottom lies on U, whose 5f levels r²SCAN misplaces, so the defect's levels are less sure than usual.", "These further numbers aren't settled. A state at a charge of 0 isn't counted, since a carrier might trap itself more deeply. At a charge of 0 the search for a trapped hole found one that is bound by 0.28 eV, but only 25% of it lies on its leading atom. The distortion that traps the hole costs 0.38 eV, so that its light would peak at 1.62 eV.", "With the Fermi level near enough to the valence-band top, or less than 0.34 eV below the conduction-band bottom, its energy is below zero, so it would form until it had pushed the Fermi level back.", "With two or more holes, this defect may have a lower structure than the search found, since the atoms around it can then bond or move in more ways than were tried. So the values that this is likeliest to change aren't given, and the others are for the structures that were found.", "The remaining notes are on the crystal's structure and ground state.", "At its size, the gap in r²SCAN is typically 20 to 40% too narrow, by our tests, and can be under half the real one."]}, "run_times": {"this_property": ["Our DFT code, r²SCAN single point (16 atoms, 50 k-points): 9 s on 4 vCPUs (Intel Xeon).", "Our DFT code, HSE06 single point (16 atoms, 4×4×4 k-mesh): 36 s on 16 vCPUs (Intel Xeon).", "Our DFT code, r²SCAN single point with band energies (16 atoms, 108 k-points, bands at 4 k-points): 18 s on 4 vCPUs (Intel Xeon).", "Our DFT code, r²SCAN DFPT Γ-point phonons, permittivity and Born charges with their ground state (16 atoms, 98 k-points, 256-point k-mesh for the field's response in a reduced basis): 19 min on 16 vCPUs (Intel Xeon).", "pydefect, finite-size charge corrections, 23 runs: 2 to 7 s each on 4 vCPUs, summing to 61 s.", "Our DFT code, r²SCAN single point, 6 runs (64 atoms, 1 k-point): from 95 s (charged cell) to 5.8 min (spin-polarised) on 4 vCPUs (Intel Xeon), summing to 18 min.", "Its runs, timed or not, include those on the perfect crystal, and any on an element, but not those behind its hull of competing phases."]}}